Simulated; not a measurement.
{"formula": "Ba3Gd(BO3)3", "space_group": "R-3", "property": "relaxed structure and formation energy", "method": {"name": "r²SCAN", "program": "dft", "known_error": "On oxides and halides in our tests, it missed measured formation enthalpies by 0.07 eV per atom and volumes by 1% on average. Its competing phases and elements may have used any of our builds. Put on one zero, their energies agreed within 0.13 meV per atom in nine of ten, but about one magnetic run in fifty ended in another state."}, "notes": ["A learned potential took the relaxation's first steps, and DFT finished it. No distortion of lower symmetry was looked for, except any that an order of spins or orbitals brings, so the crystal may be unstable against one.", "The hull is built from a list of measured and predicted phases of these elements, in the same method. Most of those were relaxed by a learned potential and then loosely by DFT, which in a few left the potential's cell as it was.", "A label such as Gd1 counts that element's sites, in the structure's order.", "Our list of phases has no other structure of this formula, so none was compared.", "The gap in r²SCAN is typically 20 to 30% too narrow, by our tests.", "r²SCAN can choose the wrong magnetic order, or give one to a crystal that really has none."], "caution": "Some of these results are doubtful; see the notes after them.", "structure": {"cell": {"a": 12.946, "c": 9.634}, "sites": [["Ba", "18f", 0.0403, 0.4679, 0.3092], ["Gd", "3a", 0, 0, 0], ["Gd", "3b", 0, 0, 0.5], ["B", "18f", 0.0576, 0.1956, 0.2361], ["O", "18f", 0.0067, 0.2591, 0.1875], ["O", "18f", 0.0409, 0.8815, 0.1475], ["O", "18f", 0.0532, 0.1694, 0.3766]], "relaxed_in": "r²SCAN", "before_relaxation": {"source": "a guess, made by putting other elements into another crystal's structure, and relaxing or resizing it with learned potentials", "space_group": "R-3", "cell": {"a": 12.964, "c": 9.618}, "sites": [["Ba", "18f", 0.0409, 0.467, 0.3089], ["Gd", "3a", 0, 0, 0], ["Gd", "3b", 0, 0, 0.5], ["B", "18f", 0.0557, 0.1961, 0.2367], ["O", "18f", 0.0031, 0.2584, 0.1892], ["O", "18f", 0.0441, 0.8835, 0.1468], ["O", "18f", 0.052, 0.1694, 0.3774]]}}, "values": {"formation_energy_eV_per_atom": -3.134, "energy_above_hull_meV_per_atom": 0, "cohesive_energy_eV_per_atom": 6.53, "band_gap_eV": 4.51, "gap_is_direct": false, "least_direct_gap_eV": 4.57, "density_g_per_cm3": 5.31, "volume_Å3_per_atom": 14.57, "magnetic_order": "ferromagnetic", "kind_of_order_is_decided_in_this_method": false, "net_moment_μB_per_formula_unit": 7.0, "dimensions_of_bonding": 3, "is_polar": false, "nearest_neighbours_Å": {"B–O": 1.37, "Gd–O": 2.28, "Ba–O": 2.66}, "neighbours": {"Ba": "9 O at 2.66 to 3.04 Å", "Gd1": "6 O at 2.34 Å [GdO₆ octahedron, angles 87 to 93°]", "Gd2": "6 O at 2.28 Å [GdO₆ octahedron, angles 85 to 95°]", "B": "3 O (1 at 1.37 and 2 at 1.39 Å)", "O1": "1 B at 1.37 Å and 4 Ba at 2.66 to 3.04 Å", "O2": "1 B at 1.39 Å, 1 Gd at 2.34 Å and 2 Ba at 2.69 and 2.88 Å", "O3": "1 B at 1.39 Å, 1 Gd at 2.28 Å and 3 Ba (1 at 2.91, 1 at 2.93 and 1 at 2.94 Å)"}, "shortest_distances_of_other_pairs_Å": {"Ba–B": 3.1, "Ba–Gd": 3.62}, "lowest_mixture_of_other_formulas": [{"formula": "Ba3(BO3)2", "space_group": "C2/c", "share_of_atoms": 0.688, "formation_energy_eV_per_atom": -3.026, "structure_is_from": "our own calculations"}, {"formula": "GdBO3", "space_group": "C2/c", "share_of_atoms": 0.312, "formation_energy_eV_per_atom": -3.31, "structure_is_from": "the Materials Project"}], "energy_above_that_mixture_meV_per_atom": -19}, "notes_on_the_results": {"notes": ["Another state ties with parallel spins, which are shown by convention.", "The lowest orders that were compared lie within 1 meV per magnetic atom of each other, so in this method the crystal would order only below about 10 K, if at all, unless other pairs of spins couple more strongly.", "Through its 9 O, Ba shares faces with 2 Ba and 1 Gd, edges with 5 Ba and 3 B, and corners with 4 Ba, 2 Gd and 3 B. Through its 6 O, Gd1 shares corners with 12 Ba and 6 B. Through its 6 O, Gd2 shares faces with 6 Ba, and corners with 6 B. Through its 3 O, B shares edges with 3 Ba, and corners with 3 Ba and 2 Gd.", "The formation energy is relative to bcc Ba, ferromagnetic hcp Gd, α-rhombohedral B and O₂ molecules.", "The relaxed crystal is itself among the listed phases, one built by analogy with a form of Ba₃InB₃O₉.", "The magnetic order is undecided, since the lowest states are too close to rank with confidence.", "The band gap runs from the top of the valence bands at a point near k = (0.57, −0.54, 0.2) in the majority spin to the bottom of the conduction bands at the zone-boundary point k = (0.5, 0.5, 0) in the other. At their nearest, the two edges' k-points lie 0.28 Å⁻¹ apart. The least direct gap within one spin lies at a point near k = (0.57, −0.54, 0.2). Here k is in the reciprocal axes of the conventional cell."]}, "run_times": {"relaxation_and_ground_state": ["The learned potential PET-OMat, first guess at the structure, which DFT may not use (32 atoms): 13 s on 4 vCPUs (AMD EPYC).", "r²SCAN single point, 11 runs (spin-polarised): from 12 s (32 atoms, 3×3×3 k-mesh, light settings) to 77 s (64 atoms, 64 k-points) on 16 vCPUs (Intel Xeon), summing to 5.7 min.", "r²SCAN relaxation (32 atoms, 3×3×3 k-mesh, spin-polarised, 6 steps): 26 s on 16 vCPUs (Intel Xeon).", "r²SCAN single point with band energies, 3 runs (32 atoms, 128 k-points, spin-polarised): from 57 s (bands at 50 k-points) to 76 s (bands at 57 k-points) on 16 vCPUs (Intel Xeon), summing to 3.2 min.", "Together these used 2.5 vCPU-hours."]}}